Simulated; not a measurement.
{"formula": "CaCoN", "space_group": "P4_2/mmc", "property": "altermagnetism and spin splitting", "method": {"name": "r²SCAN", "program": "dft", "known_error": "Its classing of a given order agreed with a second analysis for all 137 antiferromagnets in our tests, so it is as sure as the calculated order and structure."}, "notes": ["The remaining notes are on the crystal's structure and ground state.", "r²SCAN can choose the wrong magnetic order, or give one to a crystal that really has none."], "caution": "The crystal's structure or ground state is in some doubt; see the notes after the results.", "structure": {"cell": {"a": 3.553, "c": 7.074}, "sites": [["Ca", "2e", 0, 0, 0.25], ["Co", "2b", 0.5, 0.5, 0], ["N", "2c", 0, 0.5, 0]], "relaxed_in": "r²SCAN", "starting_structure": "a calculated one, made by putting other elements into a structure from the Materials Project or the Crystallography Open Database and relaxing it with the learned potential PET-OMat"}, "values": {"is_altermagnet": false, "largest_spin_moment_within_a_sphere_μB": 1.4, "best_other_order_less_best_altermagnet_meV_per_magnetic_atom": -334}, "ground_state": {"method": "r²SCAN", "program": "dft", "energy_above_hull_meV_per_atom": 0, "magnetic_order": "antiferromagnetic"}, "notes_on_the_results": {"notes": ["In the calculated order, spins are opposed in all of the Co–Co pairs at 3.54 Å and in all at 3.55 Å. The real crystal's pattern can be another.", "It isn't an altermagnet, since a translation takes one spin's atoms to the other's, which makes the two spins' bands the same at every k-point. Of the orders that were searched, the best altermagnet lies 334 meV per Co higher. That compares the best order of each sort on the structure and k-points of the search's rougher runs, and so leaves out what each gains by relaxing.", "The remaining notes are on the crystal's structure and ground state.", "Calculated moments can open a gap as narrow as this crystal's in one that is really a metal, as r²SCAN's do in TaSe₂, though a real gap may also be wider."]}}